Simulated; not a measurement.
{"property": "how strain changes a point defect's energies", "host": "L1₂ Al3Sc", "formula": "Al3Sc", "defect": "Ti on a site of Al", "symbol": "Ti_Al", "method": "Plane-wave PAW DFT, in a supercell of 108 sites with 6×6×6 k-points, Methfessel–Paxton smearing of 0.2 eV and the defect's own symmetry, at 0 K and without vibrations, dispersion or spin–orbit coupling. It started on that site and was rattled and relaxed, and no other site was searched. PBEsol relaxed the atoms to 0.005 eV/Å without strain, and to 0.01 at each strain of the series. r²SCAN and RPBE each moved the atoms again, without strain. Each method has its own lattice and elastic constants, and its cutoff's middle is 390 eV in PBEsol, 450 eV in r²SCAN and 390 eV in RPBE. Each relaxed cell was searched for lower electronic states of that symmetry. A strained one starts from the unstrained structure and magnetic order, so another form may come lower under strain. Dipoles come from the stress less the perfect supercell's, averaged over the defect's own symmetry.", "known_error": "On about 4×4×4 k-points the main method (PBEsol, or RPBE in Fe, Co and Ni) missed 63 measured volumes of solutes and vacancies in elemental metals by just over 25% of their mean size on average, with every clear sign right, which narrowly fails a mark that was set beforehand. It was worst in iron and for both vacancies that were checked, whose contractions came out about twice the measured ones. No compound was checked. The series' departures from straight lines depend on the k-mesh, and are unsure.", "definitions": "Strain and stress are positive in tension. The conventional cell's a lies along x and its b in the plane of x and y, and tensors are listed as xx, yy, zz, yz, xz and xy. The elastic dipole is minus the formation energy's slope in the strain, with the atoms' chemical potentials fixed. The relaxation volume is that energy's slope in the pressure, where 1 Å³ is 6.24 meV/GPa. It's the crystal's change of volume at a fixed number of sites. An atom's listed neighbours are only its nearest, and may leave out bonds that are over about a tenth longer. Under biaxial strain the crystal is a film on the named plane with a free face, and under uniaxial stress a bar along the named direction with free sides, both by linear elasticity. Slopes are for the printed orientation under each equivalent plane or direction. The series takes at each sign the one that lowers the energy most, as if the defect could turn.", "notes": ["At some strains the program doubted the state or energy of the defect (replaced_spins)."], "host_crystal": {"space_group": "Pm-3m", "a_b_c_Å": {"PBEsol": [4.071, 4.071, 4.071], "r²SCAN": [4.086, 4.086, 4.086], "RPBE": [4.138, 4.138, 4.138]}, "volume_per_atom_Å3": {"PBEsol": 16.87, "r²SCAN": 17.06, "RPBE": 17.71}, "bulk_modulus_GPa": {"PBEsol": 92, "r²SCAN": 94, "RPBE": 83}, "elastic_constants_in_PBEsol_GPa": {"C11": 192, "C12": 42, "C44": 78}}, "structure_in_PBEsol": {"point_group_within_0.04_Å": "4/mmm", "in_words": "One Ti has 8 Al at 2.82 Å and 4 Sc at 2.94 Å, and lies on a site of Al, which in the perfect crystal has 12 neighbours at a mean 2.88 Å.", "nearest_atoms_Å": ["Ti 0.00 0.00 0.00", "Al 2.00 -1.99 0.00", "Al 2.00 0.00 -1.99", "Al 2.00 0.00 1.99", "Al -2.00 -1.99 0.00", "Al -2.00 0.00 -1.99", "Al 2.00 1.99 0.00", "Al -2.00 0.00 1.99", "Al -2.00 1.99 0.00", "Sc 0.00 -2.08 -2.08", "Sc 0.00 -2.08 2.08", "Sc 0.00 2.08 -2.08", "Sc 0.00 2.08 2.08"]}, "change_in_the_cell's_moment_μB": {"PBEsol": 0.0, "r²SCAN": 2.1, "RPBE": 1.6}, "guest's_moment_μB": {"PBEsol": 0.0, "r²SCAN": 1.3, "RPBE": 1.0}, "Bader_charges_and_volumes_in_PBEsol": "Ti +0.55 e and 14.2 Å³; the perfect host's Al -0.36 e and 18.4 Å³; the perfect host's Sc +1.09 e and 12.2 Å³", "elastic_dipole_eV": {"PBEsol": [5.0, 2.0, 2.0, 0.0, 0.0, 0.0], "r²SCAN": [6.2, 2.2, 2.2, 0.0, 0.0, 0.0], "RPBE": [5.3, 2.1, 2.1, 0.0, 0.0, 0.0]}, "relaxation_volume_Å3": {"PBEsol": 5.2, "r²SCAN": 6.0, "RPBE": 6.1}, "slopes_of_the_formation_energy": {"meV_per_%_of_biaxial_strain": {"(0 0 1), (0 1 0)": {"PBEsol": -62, "r²SCAN": -75, "RPBE": -65}, "(1 0 0)": {"PBEsol": -18, "r²SCAN": -19, "RPBE": -19}}, "meV_per_%_of_strain_under_uniaxial_stress": {"[1 0 0]": {"PBEsol": -43, "r²SCAN": -54, "RPBE": -45}, "[0 1 0], [0 0 1]": {"PBEsol": -7, "r²SCAN": -8, "RPBE": -8}}}, "agreement_of_the_methods": "Each of the defect's volumes and slopes has 3 methods. Of the 5 that aren't close to zero, they agree on every sign, and their range is a median 14% of the largest size.", "series_in_PBEsol": {"hydrostatic_pressure": {"volume_change_%": [-1.5, 0.0, 1.5], "pressure_GPa": [1.42, 0.0, -1.33], "defect": {"change_in_formation_energy_meV": [46, 0, -45], "mean_distance_from_Ti_to_its_8_nearest_Al_Å": [2.809, 2.82, 2.83]}}, "biaxial_strain_on_(0 0 1)_unless_another_is_named": {"strain_%": [-2.0, -1.0, 0.0, 1.0, 2.0], "stress_GPa": [-4.75, -2.26, 0.0, 2.05, 3.88], "volume_change_per_unit_strain": 1.56, "defect": {"plane": ["(1 0 0)", "(1 0 0)", null, "(0 0 1)", "(0 0 1)"], "change_in_formation_energy_meV": [21, 14, 0, -65, -136], "mean_distance_from_Ti_to_its_8_nearest_Al_Å": [2.809, 2.815, 2.82, 2.833, 2.847]}}, "uniaxial_stress_along_[1 0 0]_unless_another_is_named": {"strain_%": [-1.0, 0.0, 1.0], "stress_GPa": [-1.79, 0.0, 1.74], "volume_change_per_unit_strain": 0.64, "defect": {"direction": ["[0 1 0]", null, "[1 0 0]"], "change_in_formation_energy_meV": [4, 0, -46], "mean_distance_from_Ti_to_its_8_nearest_Al_Å": [2.818, 2.82, 2.829]}}}, "run_times": ["PBEsol relaxation, in the DFT code (108 atoms): 14 s on 32 vCPUs (AMD EPYC).", "PBEsol relaxation and search for lower states of the perfect supercell, in the DFT code (108 atoms): 32 s on 32 vCPUs (AMD EPYC).", "PBEsol relaxation and search for lower states, in the DFT code (108 atoms): 269 s on 32 vCPUs (AMD EPYC).", "PBEsol relaxations and searches for lower states under strain of the perfect supercell, in the DFT code, 5 runs (108 atoms): 64 to 221 s each on 32 vCPUs (AMD EPYC).", "PBEsol relaxations and searches for lower states under strain, in the DFT code, 3 runs (108 atoms): 425 to 851 s each on 32 vCPUs (AMD EPYC).", "r²SCAN relaxation and search for lower states of the perfect supercell, in the DFT code (108 atoms): 53 s on 32 vCPUs (AMD EPYC).", "r²SCAN relaxation and search for lower states, in the DFT code (108 atoms): 423 s on 32 vCPUs (AMD EPYC).", "RPBE relaxation and search for lower states of the perfect supercell, in the DFT code (108 atoms): 46 s on 32 vCPUs (AMD EPYC).", "RPBE relaxation and search for lower states, in the DFT code (108 atoms): 221 s on 32 vCPUs (AMD EPYC)."]}